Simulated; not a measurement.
{"formula": "CaCO3", "space_group": "R-3c", "property": "core-level shift in X-ray photoemission", "of": {"line": "Ca 2p", "reference": "calcium, in space group 225"}, "method": {"name": "r²SCAN without spin–orbit coupling, with a core electron taken out of one atom in a supercell of 80 atoms, and the valence electrons relaxed (ΔSCF). Our own script subtracts the reference crystal's result", "program": "VASP 6.6.1, with our DFT code and pydefect 0.10.1 for a charged supercell's images", "known_error": "In our tests on 16 lines of oxides with a gap, 11 shifts were 0.4 to 1.5 eV above the measured ones, by 1.1 on average, and the others, which were Ti's and those of the narrow-gap Bi₂O₂Se, were up to 0.8 below them."}, "notes": ["The hole leaves the supercell charged. The screening part includes a correction of +0.77 eV for its periodic images, with the electrons' permittivity of 2.3 to 2.8 that our DFT code gives in r²SCAN.", "Counted from the valence band's top, as the known error's measurements of such crystals are too, a shift tells as much of that top as of the atom's charge. Counted from the Fermi level, as most spectra are, the line would lie higher by up to that top's real distance from the conduction band. The top is r²SCAN's, whose error differs between kinds of state, so a small shift between two crystals with unlike tops may be the functional's.", "A positive shift is a higher binding energy than the reference's. The initial-state part is from the level's depth in the ground state, and the screening part is positive where the hole is screened less well than in the reference. Satellites, vibrations and surfaces are left out.", "The level's depth is from the crystal's own cell, and the screening part from two runs of the supercell with the same settings, with the hole and without. There the hole's atom is a species of its own, and the others may have softer PAW files.", "The reference was calculated at its measured structure.", "The remaining notes are on the crystal's structure and ground state.", "The gap in r²SCAN is typically 20 to 30% too narrow, by our tests."], "structure": {"cell": {"a": 5.003, "c": 16.97}, "sites": [["Ca", "6b", 0, 0, 0], ["C", "6a", 0, 0, 0.25], ["O", "18e", 0.2571, 0, 0.25]], "relaxed_in": "r²SCAN", "starting_structure": "a measured one from the Crystallography Open Database"}, "values": {"binding_energy_from_the_valence_band_top_eV": 344.84, "binding_energy_shift_eV": -1.36, "initial_state_part_eV": -4.61, "screening_part_eV": 3.25, "counted_from": "the valence band's top", "reference_counted_from": "the Fermi level"}, "ground_state": {"method": "r²SCAN", "program": "our DFT code", "energy_above_hull_meV_per_atom": 0, "magnetic_order": "none"}, "run_times": {"this_property": ["Our DFT code, r²SCAN DFPT permittivity and Born charges with their ground state (10 atoms, 108 k-points): 27 s on 16 vCPUs (AMD EPYC).", "pydefect, image-charge correction: 2 s on 4 vCPUs (AMD EPYC).", "Its runs, timed or not, include those on its reference."]}}